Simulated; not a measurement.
{"series": "Permittivity and gap: rutile TiO₂ with n times 1 Ga for Ti and 1 Sb for Ti, in the lowest arrangement found, stress-free", "what_changes": "the share", "about": "These values are gathered from the members' own records, and the series may have further members that aren't given here. A pair of members is compared in the methods that have both. The methods disagree on it if two put it in opposite orders, each by more than any stated margin, and it's otherwise too close to tell if one is within that margin. Signs are counted likewise. A percentage is null where the mean size is within the margin. Agreement between methods doesn't show that they're right.", "quantities": [{"quantity": "1000 over the mean static permittivity"}, {"quantity": "the permittivity between fields of ±1 MV/cm along the most polarisable axis", "methods_and_checks": [{"for": ["n = 0"], "about": "DFT in VASP at 0 K, in small ordered cells, from structures that the learned potential PET-MAD proposed. Each functional has its own relaxations. Of the checks against measurements that bear on such cells, r²SCAN+rVV10 passed none and missed 1, as the members' records say."}, {"for": ["n = 1 in 16 formula units, Ti₁₄GaSbO₃₂", "n = 1 in 8 formula units, Ti₆GaSbO₁₆", "n = 2 in 8 formula units, Ti₄Ga₂Sb₂O₁₆", "n = 4 in 8 formula units, Ga₄Sb₄O₁₆"], "about": "DFT in VASP at 0 K, in small ordered cells, from structures that the learned potential PET-MAD proposed. Each functional has its own relaxations. Of the checks against measurements that bear on such cells, r²SCAN+rVV10 passed none and missed 1, as the members' records say. A doped cell is one arrangement in one shape of cell, either of which can decide the sign of a change."}], "members": [{"member": "n = 0", "note": "Its own record lists a doubt.", "r²SCAN+rVV10": 304.0, "LDA": 272.0}, {"member": "n = 1 in 16 formula units, Ti₁₄GaSbO₃₂", "note": "Its own record lists a doubt.", "r²SCAN+rVV10": 169.0, "LDA": 143.0}, {"member": "n = 1 in 8 formula units, Ti₆GaSbO₁₆", "note": "Its own record lists a doubt.", "r²SCAN+rVV10": 122.0, "LDA": 101.0}, {"member": "n = 2 in 8 formula units, Ti₄Ga₂Sb₂O₁₆", "note": "As the cell repeats, its added Ga and Sb atoms form an endless network of sites under 4.7 Å apart.", "r²SCAN+rVV10": 78.9, "LDA": 75.7}, {"member": "n = 4 in 8 formula units, Ga₄Sb₄O₁₆", "note": "As the cell repeats, its added Ga and Sb atoms form an endless network of sites under 4.7 Å apart. Its own record lists a doubt.", "r²SCAN+rVV10": 13.0, "LDA": 13.6}], "agreement": {"margin": 8.2, "all methods": {"on_each_member's_sign": {"agree": 5, "disagree": 0}, "on_each_pair's_order": {"agree": 10, "disagree": 0}}, "LDA against r²SCAN+rVV10": {"on_each_member's_sign": {"agree": 5, "disagree": 0}, "on_each_pair's_order": {"agree": 10, "disagree": 0}, "mean_difference": -16.3, "mean_absolute_difference_as_percent_of_the_mean_size": 12.1, "mean_absolute_difference_in_changes_between_members_as_percent_of_their_mean_size": 13.1}}}, {"quantity": "the gap, in eV", "methods_and_checks": [{"for": ["n = 0"], "about": "DFT in VASP at 0 K, in small ordered cells, from structures that the learned potential PET-MAD proposed. Each functional has its own relaxations, but for the hybrids and any G₀W₀, which are on the r²SCAN+rVV10 structures. Of the checks against measurements that bear on such cells, HSE06 passed 1 and missed none, as the members' records say."}, {"for": ["n = 1 in 16 formula units, Ti₁₄GaSbO₃₂", "n = 1 in 8 formula units, Ti₆GaSbO₁₆", "n = 2 in 8 formula units, Ti₄Ga₂Sb₂O₁₆", "n = 4 in 8 formula units, Ga₄Sb₄O₁₆"], "about": "DFT in VASP at 0 K, in small ordered cells, from structures that the learned potential PET-MAD proposed. Each functional has its own relaxations, but for the hybrids and any G₀W₀, which are on the r²SCAN+rVV10 structures. Of the checks against measurements that bear on such cells, HSE06 passed 1 and missed none, as the members' records say. A doped cell is one arrangement in one shape of cell, either of which can decide the sign of a change."}], "members": [{"member": "n = 0", "note": "Its own record lists a doubt.", "r²SCAN+rVV10": 2.21, "LDA": 1.84, "HSE06": 3.4, "dielectric-dependent hybrid": 3.0, "G₀W₀": 3.56}, {"member": "n = 1 in 16 formula units, Ti₁₄GaSbO₃₂", "note": "Its own record lists a doubt.", "r²SCAN+rVV10": 2.18, "LDA": 1.76, "HSE06": 3.36, "dielectric-dependent hybrid": 3.04}, {"member": "n = 1 in 8 formula units, Ti₆GaSbO₁₆", "note": "Its own record lists a doubt.", "r²SCAN+rVV10": 2.24, "LDA": 1.78, "HSE06": 3.45, "dielectric-dependent hybrid": 3.22}, {"member": "n = 2 in 8 formula units, Ti₄Ga₂Sb₂O₁₆", "note": "As the cell repeats, its added Ga and Sb atoms form an endless network of sites under 4.7 Å apart.", "r²SCAN+rVV10": 2.06, "LDA": 1.59, "HSE06": 3.29, "dielectric-dependent hybrid": 3.28}, {"member": "n = 4 in 8 formula units, Ga₄Sb₄O₁₆", "note": "As the cell repeats, its added Ga and Sb atoms form an endless network of sites under 4.7 Å apart. Its own record lists a doubt.", "r²SCAN+rVV10": 1.86, "LDA": 1.25, "HSE06": 3.05, "dielectric-dependent hybrid": 3.46}], "agreement": {"margin": 0.02, "all methods": {"on_each_member's_sign": {"agree": 5, "disagree": 0}, "on_each_pair's_order": {"agree": 0, "disagree": 9, "too_close_to_tell": 1}}, "LDA against r²SCAN+rVV10": {"on_each_member's_sign": {"agree": 5, "disagree": 0}, "on_each_pair's_order": {"agree": 8, "disagree": 1, "too_close_to_tell": 1}, "mean_difference": -0.466, "mean_absolute_difference_as_percent_of_the_mean_size": 22.1, "mean_absolute_difference_in_changes_between_members_as_percent_of_their_mean_size": 58.2}, "HSE06 against r²SCAN+rVV10": {"on_each_member's_sign": {"agree": 5, "disagree": 0}, "on_each_pair's_order": {"agree": 10, "disagree": 0}, "mean_difference": 1.2, "mean_absolute_difference_as_percent_of_the_mean_size": 56.9, "mean_absolute_difference_in_changes_between_members_as_percent_of_their_mean_size": 13.2}, "dielectric-dependent hybrid against r²SCAN+rVV10": {"on_each_member's_sign": {"agree": 5, "disagree": 0}, "on_each_pair's_order": {"agree": 2, "disagree": 8}, "mean_difference": 1.09, "mean_absolute_difference_as_percent_of_the_mean_size": 51.7, "mean_absolute_difference_in_changes_between_members_as_percent_of_their_mean_size": 217.6}}}]}